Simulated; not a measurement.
{"formula": "LiF", "space_group": "Fm-3m", "property": "lattice thermal conductivity", "of": {"temperature_K": 600}, "method": {"name": "the phonons' Boltzmann equation with three-phonon, four-phonon and isotope scattering, and wave-like tunnelling between branches, on forces from r²SCAN", "program": "The DFT code, phono3py 4.13 and FourPhonon 1.3, with our own scripts for the force constants", "known_error": "In our tests near 300 K, some in PBEsol, crystals that were too anharmonic for this method or had imaginary modes came out at 0.3 to 4 times the measured value."}, "notes": ["Wavevectors q are in the reciprocal axes of the conventional cell.", "The remaining notes are on the crystal's structure and ground state.", "The gap of a halide in r²SCAN is typically 25 to 35% too narrow, by our tests."], "caution": "Some of these results are doubtful; see the notes after them.", "structure": {"cell": {"a": 3.99}, "sites": [["Li", "4a", 0, 0, 0], ["F", "4b", 0.5, 0.5, 0.5]], "relaxed_in": "r²SCAN", "starting_structure": "a measured one from the Crystallography Open Database"}, "values": {"conductivity_W_per_m_K": null}, "measured": ["The measured thermal conductivity of the lattice is 14.09 W/(m K), at 300 K (quoted by Lindsay, Physical Review B, 2016).", "Defects scatter too, so a real sample's value tends to lie below a perfect crystal's."], "ground_state": {"method": "r²SCAN", "program": "dft", "energy_above_hull_meV_per_atom": 0, "magnetic_order": "none"}, "notes_on_the_results": {"notes": ["The conductivity isn't settled, since at 600 K the calculated widths of its phonons are on average 15.2% of their frequencies, counting none as over 100%, and we trust this perturbation theory only up to 8%. Without four-phonon scattering, whose calculated rates are unsure once they are so high, the mean width would be 5.8%. The fitted force constants give no imaginary phonon.", "The solution itself came to 6.10 W/(m K), as a mean over directions. That and the figures below may be far off, and count as no values. In our tests, crystals that were too anharmonic mostly came out at 0.4 to 0.9 times their measured conductivities, but CuI at 4 times. The force constants were fitted to the forces in 72 randomly displaced supercells, with Born charges found by perturbation theory with r²SCAN.", "The heat capacity is 4.92 MJ/(m³ K). In displacements as large as classical thermal motion's, the cubic forces are 26% of the harmonic ones. The strongest bonds set that figure, which says little of a loosely held atom. Over all the modes, most of which carry little heat, the phonons' widths are on average 15.2% of their frequencies, and would be 5.8% without four-phonon scattering. Four-phonon collisions make 32% of the scattering of those that carry the heat.", "Half of the heat is carried by phonons below 171 cm⁻¹, and nine tenths below 297, in a spectrum that reaches 658. Half is carried by free paths of over 5.3 nm, in modes that hold 2.5% of the heat capacity. Half is carried by phonons that are faster than 4.5 km/s, and half by those that live longer than 1.2 ps. These medians follow whichever modes still carry the heat, so more scattering can raise them.", "By frequency, in steps of 50 cm⁻¹ from zero, the shares of the heat are 8, 20, 14, 19, 18, 12, 4 and 2%, with 4% above 400. By branch, counted from the lowest at each wavevector, they are 18, 49, 26, 1, 3 and 3%.", "These are the 8 modes with the largest shares of the heat on this mesh of 9,261 wavevectors, each with its number of equivalent wavevectors, its frequency, speed and lifetime, and their joint share: branch 3 at q = (1/21, 1/21, 1/21), ×8, 54 cm⁻¹, 7.8 km/s, 13 ps, 5.9%; branch 1 at q = (2/21, 0, 0), ×6, 39 cm⁻¹, 4.9 km/s, 27 ps, 3.4%; branch 2 at q = (2/21, 0, 0), ×6, 39 cm⁻¹, 4.9 km/s, 27 ps, 3.4%; branch 2 at q = (2/21, 2/21, 0), ×12, 56 cm⁻¹, 5.0 km/s, 12 ps, 2.7%; branch 2 at q = (4/21, 2/21, 0), ×24, 88 cm⁻¹, 4.8 km/s, 4.7 ps, 1.6%; branch 2 at q = (1/7, 1/21, 1/21), ×24, 63 cm⁻¹, 4.7 km/s, 4.5 ps, 1.6%; branch 2 at q = (1/3, 5/21, 1/21), ×48, 166 cm⁻¹, 4.7 km/s, 2.2 ps, 1.3%; branch 2 at q = (5/21, 1/7, 1/21), ×48, 113 cm⁻¹, 4.8 km/s, 1.9 ps, 1.2%. The modes nearest Γ also stand for the longer waves that the mesh misses, so their shares, and those of the lowest frequencies, depend on the mesh. The four-phonon rates are sampled at random, so the lifetime and share of a mode that is scattered mostly that way can be far off.", "It would be 69% higher without four-phonon scattering, the same with one isotope of each element, and the same by relaxation times. The rise without four-phonon scattering is more than those collisions' share suggests, partly since it rests on modes with little other scattering, which are sampled coarsely. Tunnelling between modes gives 10% of it, or 0.58 W/(m K), which is left out of the shares of the heat above. Our own correction for the longest sound waves, which phono3py's mesh samples poorly, gives 6% of the conductivity. In grains of 100 nm, whose walls scatter every phonon, it is 5.32 W/(m K), or 87% as much. That includes 0.58 W/(m K) of tunnelling, which was calculated again with the walls' scattering added to the modes' widths. Of the heat in those grains, tunnelling aside, half is carried below 189 cm⁻¹ and nine tenths below 311, and the lowest three branches carry 91%. Tunnelling isn't calculated again for the mean values without four-phonon scattering and with one isotope of each element, but is held at 0.58 W/(m K).", "By the fitted force constants, the lowest optical mode at Γ is 319 cm⁻¹, with 73% of its kinetic energy on Li and 27% on F; and the lowest mode of the waves that double the cell, at L, is 221 cm⁻¹, moving the atoms mostly across the wavevector, with 100% of its kinetic energy on F. A mode can be low because its atoms are heavy, so these shares needn't show which atom is held most loosely.", "At 600 K its phonons are strongly damped. Heat then also shifts their frequencies, which is left out, and can change the value by a third or more.", "A separate calculation of its harmonic spectrum, by frozen waves, found no imaginary mode at its own wavevectors.", "The remaining notes are on the crystal's structure and ground state.", "Learned potentials relaxed some other structures of this formula and put them higher, and DFT didn't calculate them, so one may still be lower."]}, "run_times": {"this_property": ["Drawing of randomly displaced supercells: 1 s on 4 vCPUs (AMD EPYC).", "r²SCAN single point, 76 runs: from 4 s (20 atoms, 18 k-points) to 12 s (30 atoms, 32 k-points) on 4 vCPUs (AMD EPYC), summing to 7.8 min.", "r²SCAN DFPT permittivity and Born charges with their ground state (2 atoms, 8×8×8 k-mesh, further k-points of its own for the field's response): 8 s on 4 vCPUs (Intel Xeon).", "phono3py and FourPhonon, phonon Boltzmann transport with three-phonon scattering and randomly sampled four-phonon processes, after a fit of force constants to given forces (2 atoms, 9,261 three-phonon q-points): 88 s on 16 vCPUs (Intel Xeon).", "Together these used 55 vCPU-minutes."]}}